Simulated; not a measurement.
{"formula": "CuRh5Se8", "space_group": "F-43m", "property": "magnetic ground state among collinear orders", "method": {"name": "r²SCAN", "program": "dft", "known_error": "On metals with no moment on V to Ni or in an f shell in our tests, it told rightly whether a magnet has a net moment or is an antiferromagnet in 4 of 7, gave moments to 7 of 18 that have no magnetic order, and made weak magnets' moments several times too large. Its competing phases and elements may have used any of our builds. Put on one zero, their energies agreed within 0.13 meV per atom in nine of ten, but about one magnetic run in fifty ended in another state."}, "notes": ["The moments are spins alone, and a site's is that within a sphere whose radius is about 0.4 of its atom's shortest bond.", "A label such as Rh1 counts that element's sites, in the structure's order."], "caution": "Some of these results are doubtful; see the notes after them.", "structure": {"cell": {"a": 10.311}, "sites": [["Cu", "4a", 0, 0, 0], ["Rh", "4c", 0.25, 0.25, 0.25], ["Rh", "16e", 0.6262, 0.6262, 0.6262], ["Se", "16e", 0.3839, 0.3839, 0.3839], ["Se", "16e", 0.866, 0.866, 0.866]], "relaxed_in": "r²SCAN", "starting_structure": "a calculated one from the Alexandria database"}, "values": {"magnetic_order": "antiferromagnetic", "kind_of_order_is_decided_in_this_method": true, "net_moment_μB_per_formula_unit": 0.0, "site_moments_μB": {"Rh1": [0.29, -0.29]}, "list_of_orders": [{"order": "the ground state's order (spins opposed in 2/3 of the Rh1–Rh1 pairs at 7.29 Å)", "energy_meV_per_magnetic_atom": -2.5}, {"order": "no moments", "energy_meV_per_magnetic_atom": 0}]}, "ground_state": {"method": "r²SCAN", "program": "dft", "energy_above_hull_meV_per_atom": 28}, "notes_on_the_results": {"notes": ["By their coarse meshes of k-points, the list's energies can be several meV off.", "Spins are opposed in 2/3 of the Rh1–Rh1 pairs at 7.29 Å and in none at 10.31 Å. The spins form alternating (100) layers, 5.2 Å apart. Only some starts reach its moments, and DFT often gives such a metal moments that the real one lacks, so this one's may not be real.", "This is the lowest state found from five collinear starts. The list's distances and energies, per magnetic atom, are from rougher runs with fewer k-points, on the structure relaxed from parallel spins. With the two compared states relaxed and with the full k-points, this state lies 5.1 meV per magnetic atom below the state without moments. The atoms that count as magnetic here are 1/5 of the Rh.", "In its magnetic order, a distortion strains the crystal by up to 1.5% and shifts atoms by up to 0.06 Å, which is averaged out in the structure that is given."]}}